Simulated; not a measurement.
{"formula": "C15H8O4", "space_group": "P-1", "property": "electric field gradients and quadrupole couplings", "method": {"name": "r²SCAN+rVV10", "program": "dft", "known_error": "In our tests on 74 crystals, 83 quadrupole couplings of various elements lay typically 10% from the measured ones, and within 25% four times in five, though small ones can be far off."}, "notes": ["The gradients are for atoms at rest. Vzz is the tensor's principal value of largest size. A coupling is the size of eQVzz/h, for the isotope's tabulated quadrupole moment Q (Stone, IAEA, INDC(NDS)-0833, 2021). A site's number counts its element's sites in the structure's order.", "Our tests had no ²H. Where water or a CH₃, NH₃ or NH₄ group turns, a measured coupling is an average, and can be far smaller."], "caution": "The crystal's structure or ground state is in some doubt; see the notes after the results.", "structure": {"cell": {"a": 6.743, "b": 8.01, "c": 10.67, "alpha": 86.38, "beta": 82.93, "gamma": 64.83}, "sites": [["C", "2i", 0.187, 0.36, 0.2967], ["C", "2i", 0.2145, 0.5135, 0.0918], ["C", "2i", 0.2156, 0.508, 0.2225], ["C", "2i", 0.2372, 0.6575, 0.8818], ["C", "2i", 0.2365, 0.6563, 0.0199], ["C", "2i", 0.243, 0.6482, 0.283], ["C", "2i", 0.2496, 0.8243, 0.679], ["C", "2i", 0.2548, 0.8156, 0.8096], ["C", "2i", 0.258, 0.7977, 0.0816], ["C", "2i", 0.2631, 0.7929, 0.2111], ["C", "2i", 0.2668, 0.9709, 0.6094], ["C", "2i", 0.2682, 0.9588, 0.0089], ["C", "2i", 0.2746, 0.9576, 0.8704], ["C", "2i", 0.2903, 0.11, 0.6698], ["C", "2i", 0.2928, 0.104, 0.7997], ["H", "2i", 0.1736, 0.2523, 0.2439], ["H", "2i", 0.1969, 0.4041, 0.046], ["H", "2i", 0.2326, 0.7151, 0.6331], ["H", "2i", 0.2184, 0.538, 0.4404], ["H", "2i", 0.2607, 0.978, 0.5081], ["H", "2i", 0.279, 0.9028, 0.2568], ["H", "2i", 0.3025, 0.2244, 0.615], ["H", "2i", 0.3043, 0.2144, 0.8474], ["O", "2i", 0.1794, 0.3519, 0.4129], ["O", "2i", 0.2256, 0.5313, 0.8279], ["O", "2i", 0.2472, 0.6457, 0.4072], ["O", "2i", 0.2642, 0.0904, 0.0637]], "relaxed_in": "r²SCAN+rVV10", "starting_structure": "a measured one from the Crystallography Open Database"}, "values": {"sites": {"C1": {"Vzz_1e21_V_per_m2": 5.33, "asymmetry": 0.34}, "C2": {"Vzz_1e21_V_per_m2": 4.14, "asymmetry": 0.15}, "C3": {"Vzz_1e21_V_per_m2": 1.78, "asymmetry": 0.35}, "C4": {"Vzz_1e21_V_per_m2": 4.49, "asymmetry": 0.19}, "C5": {"Vzz_1e21_V_per_m2": 1.88, "asymmetry": 0.31}, "C6": {"Vzz_1e21_V_per_m2": -3.64, "asymmetry": 0.52}, "C7": {"Vzz_1e21_V_per_m2": 3.48, "asymmetry": 0.11}, "C8": {"Vzz_1e21_V_per_m2": 2.72, "asymmetry": 0.3}, "C9": {"Vzz_1e21_V_per_m2": 3.07, "asymmetry": 0.24}, "C10": {"Vzz_1e21_V_per_m2": 2.5, "asymmetry": 0.17}, "C11": {"Vzz_1e21_V_per_m2": 3.66, "asymmetry": 0.03}, "C12": {"Vzz_1e21_V_per_m2": 4.61, "asymmetry": 0.21}, "C13": {"Vzz_1e21_V_per_m2": 2.53, "asymmetry": 0.38}, "C14": {"Vzz_1e21_V_per_m2": 3.53, "asymmetry": 0.03}, "C15": {"Vzz_1e21_V_per_m2": 3.78, "asymmetry": 0.15}, "H1": {"Vzz_1e21_V_per_m2": 2.46, "asymmetry": 0.05, "isotope": "2H", "quadrupole_coupling_size_MHz": 0.17, "highest_NQR_line_MHz": 0.13}, "H2": {"Vzz_1e21_V_per_m2": 2.73, "asymmetry": 0.03, "isotope": "2H", "quadrupole_coupling_size_MHz": 0.189, "highest_NQR_line_MHz": 0.143}, "H3": {"Vzz_1e21_V_per_m2": 2.88, "asymmetry": 0.03, "isotope": "2H", "quadrupole_coupling_size_MHz": 0.199, "highest_NQR_line_MHz": 0.151}, "H4": {"Vzz_1e21_V_per_m2": 2.77, "asymmetry": 0.19, "isotope": "2H", "quadrupole_coupling_size_MHz": 0.192, "highest_NQR_line_MHz": 0.153}, "H5": {"Vzz_1e21_V_per_m2": 2.88, "asymmetry": 0.04, "isotope": "2H", "quadrupole_coupling_size_MHz": 0.199, "highest_NQR_line_MHz": 0.151}, "H6": {"Vzz_1e21_V_per_m2": 2.89, "asymmetry": 0.05, "isotope": "2H", "quadrupole_coupling_size_MHz": 0.199, "highest_NQR_line_MHz": 0.152}, "H7": {"Vzz_1e21_V_per_m2": 2.85, "asymmetry": 0.04, "isotope": "2H", "quadrupole_coupling_size_MHz": 0.197, "highest_NQR_line_MHz": 0.15}, "H8": {"Vzz_1e21_V_per_m2": 2.78, "asymmetry": 0.03, "isotope": "2H", "quadrupole_coupling_size_MHz": 0.192, "highest_NQR_line_MHz": 0.146}, "O1": {"Vzz_1e21_V_per_m2": -16.6, "asymmetry": 0.2, "Vzz_axis": "at 88° to its shortest bond (to C)", "isotope": "17O", "quadrupole_coupling_size_MHz": 10.3, "highest_NQR_line_MHz": 3.06}, "O2": {"Vzz_1e21_V_per_m2": -17.4, "asymmetry": 0.2, "Vzz_axis": "at 90° to its shortest bond (to C)", "isotope": "17O", "quadrupole_coupling_size_MHz": 10.8, "highest_NQR_line_MHz": 3.21}, "O3": {"Vzz_1e21_V_per_m2": 13.3, "asymmetry": 0.44, "Vzz_axis": "at 51° to the line to its nearest atom, an H", "isotope": "17O", "quadrupole_coupling_size_MHz": 8.21, "highest_NQR_line_MHz": 2.38}, "O4": {"Vzz_1e21_V_per_m2": -17.5, "asymmetry": 0.22, "Vzz_axis": "at 90° to its shortest bond (to C)", "isotope": "17O", "quadrupole_coupling_size_MHz": 10.8, "highest_NQR_line_MHz": 3.22}}}, "ground_state": {"method": "r²SCAN+rVV10", "program": "dft", "energy_above_hull_meV_per_atom": 247, "magnetic_order": "none"}, "notes_on_the_results": {"notes": ["By Löwdin's projections, O1's p orbital along the axis of Vzz holds 1.83 electrons, and the two across it 1.45 each on average; O2's p orbital along the axis of Vzz holds 1.85 electrons, and the two across it 1.44 each on average; O4's p orbital along the axis of Vzz holds 1.85 electrons, and the two across it 1.44 each on average. These counts move charge from anions to cations, so they compare only between sites with like neighbours, and to about 0.03 electron. In our tests such counts followed large changes of a gradient, but not always those of about 10%.", "The remaining notes are on the crystal's structure and ground state.", "In our tests on crystals of molecules, so narrow a gap in r²SCAN+rVV10 was typically 25 to 40% narrower than HSE06's, which may itself be too narrow."]}, "run_times": {"this_property": ["r²SCAN+rVV10 single point with electric field gradients (54 atoms, 90 k-points): 30 s on 16 vCPUs (Intel Xeon).", "r²SCAN+rVV10 single point (54 atoms, 90 k-points): 42 s on 16 vCPUs (AMD EPYC).", "Together these used 19 vCPU-minutes."]}}